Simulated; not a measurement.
{"formula": "K3La2PuS6", "space_group": "C2/m", "property": "band gap", "method": {"name": "HSE06, without phonons or spin–orbit coupling", "program": "dft", "known_error": "We have no test on such magnets, and in our tests on four magnetic dioxides of actinides HSE06 missed the measured gap by 0.3 eV on average."}, "notes": ["The least direct gap is taken within one spin.", "Spin–orbit coupling, which is left out, splits a partly filled f shell, and may change this gap markedly.", "Coordinates of k are in the reciprocal axes of the conventional cell.", "The remaining notes are on the crystal's structure and ground state.", "A partly filled 5f shell has several states in r²SCAN, and a calculation can end in one that is up to 0.1 eV per atom above the lowest, with another gap and another ranking of the magnetic orders.", "r²SCAN puts the filled 5f levels of plutonium too high and the empty ones too low, so the real gap may be much wider than r²SCAN's.", "r²SCAN+rVV10 can choose the wrong magnetic order, or give one to a crystal that really has none."], "caution": "The crystal's structure or ground state is in some doubt; see the notes after the results.", "structure": {"cell": {"a": 7.31, "b": 12.71, "c": 7.649, "beta": 108.66}, "sites": [["K", "2a", 0, 0, 0], ["K", "4g", 0, 0.3329, 0], ["La", "4h", 0, 0.1666, 0.5], ["Pu", "2d", 0, 0.5, 0.5], ["S", "4i", 0.2441, 0, 0.7099], ["S", "8j", 0.2327, 0.3367, 0.7102]], "relaxed_in": "r²SCAN+rVV10", "starting_structure": "a calculated one from the Alexandria database"}, "values": {"band_gap_eV": 2.63, "gap_type": "indirect", "valence_top_at": "Γ", "conduction_bottom_at": "zone-boundary point k = (0.5, 0.5, −0.5)", "least_direct_gap_eV": 2.87, "least_direct_gap_at": "zone-boundary point k = (0.5, 0.5, −0.5)", "band_gap_with_spin_orbit_eV": null}, "ground_state": {"method": "r²SCAN+rVV10", "program": "dft", "energy_above_hull_meV_per_atom": 2, "band_gap_eV": 1.02, "band_gap_with_spin_orbit_eV": 0.86, "magnetic_order": "ferromagnetic", "kind_of_order_is_decided_in_this_method": false}, "notes_on_the_results": {"notes": ["Both edges belong to the majority spin.", "HSE06 with spin–orbit coupling isn't set up here for magnets. The change that the coupling makes in r²SCAN+rVV10 would leave a gap of 2.46 eV, but what it does to this partly filled shell there needn't hold in HSE06.", "The remaining notes are on the crystal's structure and ground state.", "The ground state's moments on plutonium are the spins alone, without the orbital moments that spin–orbit coupling brings. The real moments on plutonium, and their order, may be quite different, or they may vanish.", "The magnetic order is undecided, since the lowest states are too close to rank with confidence. The spins lie 7.3 Å or more apart and hardly couple, so they would be paramagnetic at all but the lowest temperatures."]}, "run_times": {"this_property": ["HSE06 single point with band energies, 2 runs (12 atoms, 3×3×3 k-mesh, bands at 8 k-points, spin-polarised): 8.4 to 8.9 min each on 16 vCPUs (Intel Xeon).", "PBEsol+U single point, 2 runs (12 atoms, 8 k-points, spin-polarised): 12 to 20 s each on 4 vCPUs (Intel Xeon).", "PBEsol+U search for the lowest filling of the orbitals (12 atoms, 8 k-points, spin-polarised, light settings): 52 s on 4 vCPUs (Intel Xeon).", "Together these used 4.7 vCPU-hours."]}}